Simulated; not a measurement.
{"formula": "RbLiIrCl6", "space_group": "P312", "property": "magnetic ordering temperature, exchange couplings and magnons", "method": {"name": "r²SCAN+rVV10 fit to collinear orders' energies, with a classical Monte Carlo", "program": "The DFT code and UppASD 6.0.2", "known_error": "On insulators in our tests, it came within a quarter of the measured ordering temperature for 8 of 17, and was mostly too high."}, "notes": ["These values belong to the calculated collinear order, which may well not be the real one, and another order would have others.", "The couplings are from the energies of collinear orders, with the relaxed crystal held. 10 runs were made, in cells of up to 36 atoms. The k-meshes have 18 to 48 points. The order's distortion, which is averaged out of the structure, is left out of these runs too. It lowers the calculated order, so the model can understate that order's stability and its ordering temperature.", "The Curie–Weiss temperature is much rougher than an ordering temperature, and can have the wrong sign where couplings compete.", "With the same couplings, quantum spins S would have mean-field and Curie–Weiss temperatures (S + 1)/S times as large as these classical ones.", "The values leave out spin–orbit coupling.", "The remaining notes are on the crystal's structure and ground state.", "Without a U, the gap in r²SCAN+rVV10 of a compound with moments on an open d shell can be several times too narrow.", "The magnetic orders were compared without spin–orbit coupling, which is strong on Ir, and can change which is lowest.", "r²SCAN+rVV10 can choose the wrong magnetic order, or give one to a crystal that really has none."], "caution": "Some of these results are doubtful; see the notes after them.", "structure": {"cell": {"a": 6.262, "c": 7.297}, "sites": [["Rb", "1a", 0, 0, 0], ["Li", "1d", "1/3", "2/3", 0.5], ["Ir", "1f", "2/3", "1/3", 0.5], ["Cl", "6l", 0.3732, 0.022, 0.685]], "relaxed_in": "r²SCAN+rVV10", "starting_structure": "a calculated one from the Alexandria database"}, "values": {"curie_temperature_K": null}, "ground_state": {"method": "r²SCAN+rVV10", "program": "dft", "energy_above_hull_meV_per_atom": 63, "magnetic_order": "ferromagnetic", "kind_of_order_is_decided_in_this_method": false}, "notes_on_the_results": {"notes": ["The fit is too poor for any of the figures below to be given as a value. Such a misfit comes from couplings of more than two spins, from orbitals that are filled differently in different orders, or from longer couplings than could be fitted.", "They are fitted to E = −Σ J e·e over pairs of unit vectors, so a positive J favours parallel spins. There are 2 couplings, out to 7.3 Å, which take in those of longer bonds. Of the couplings, 1 is too small to tell from none, and taken as none. The fit misses the energies by 2.4 meV per spin, where those energies span 4.4 meV per spin. The spins are Ir 1.0 μB, by the orders' net moments.", "The chief couplings in meV, each with the first atom's number of such neighbours: Ir–Ir +0.29 (6 at 6.26 Å).", "All of one atom's couplings add up to: Ir +1.74 meV.", "In the model this order is stable against every small turn, so no spiral, canting or other order lies lower.", "In a classical Monte Carlo (UppASD) it orders at 3.2 K, against 6.7 K in mean field. In one direction its order has next to no stiffness, since its layers or chains are hardly coupled or since couplings cancel, and a lone layer or chain of such spins never quite orders. So the Monte Carlo's figure is only an estimate: the temperature at which the order spreads across the finite sample that was simulated, or across one of its layers. Whether and where the real crystal orders would depend on its anisotropy and on quantum fluctuations, which are left out. The Curie–Weiss temperature is +6.7 K for these classical spins.", "Magnons, by UppASD's linear spin-wave theory without anisotropy: their band is 5.2 meV wide, and some spins twist almost freely, at least in one direction, so no stiffness is given for the long waves.", "The remaining notes are on the crystal's structure and ground state.", "The magnetic order is undecided, since the lowest states are too close to rank with confidence.", "A distortion to a lower symmetry strains the crystal by up to 1.1% and shifts atoms by up to 0.06 Å, which is averaged out in the structure that is given."]}, "run_times": {"this_property": ["r²SCAN+rVV10 single point, 10 runs (spin-polarised): from 8 s (18 atoms, 48 k-points) to 51 s (36 atoms, 24 k-points) on 16 vCPUs (Intel Xeon), summing to 3.9 min.", "UppASD, classical Heisenberg Monte Carlo temperature scan with the model's ground state and spin waves (1 spin and 3 couplings per cell, supercells of some thousands of spins): 23 s on 16 vCPUs (AMD EPYC).", "Together these used 68 vCPU-minutes."]}}